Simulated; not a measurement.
{"formula": "LuVO4", "space_group": "I4_1/amd", "property": "surface energy and band edges", "of": {"face": "(1 1 0)", "termination": "2 O, with LuV at 0.93 Å beneath it as cut"}, "method": {"name": "r²SCAN on a slab, with HSE06 for the band edges that are marked so", "program": "dft", "known_error": "In our tests on ten faces, ionisation energies were on average 0.4 eV off in HSE06 and 0.8 in r²SCAN, and up to 1.1 and 1.7 too low (MgO), and seven faces' affinities 0.3 and 0.4 eV off on average, and up to 0.9 and 1.2; the surface energy is untested."}, "notes": ["The band edges are the crystal's own, and leave out the face's states in the gap.", "The cut breaks 13.0 Lu–O (2.25 Å) bonds per nm², for the two new faces together.", "The slab is bare and stoichiometric. A learned potential (PET-OMat) chose its cut and starting positions, from which r²SCAN relaxed it, with its middle held. A reconstruction may have been missed.", "The remaining notes are on the crystal's structure and ground state.", "In our tests on thirteen oxides of pentavalent V, the gap in r²SCAN was from 13% narrower than the measured one to 30% wider, and more often wider."], "structure": {"origin_choice": 2, "cell": {"a": 7.017, "c": 6.214}, "sites": [["Lu", "4a", 0, 0.75, 0.125], ["V", "4b", 0, 0.25, 0.375], ["O", "16h", 0, 0.0632, 0.1995]], "relaxed_in": "r²SCAN", "starting_structure": "a measured one from the Crystallography Open Database", "slab": {"atoms": 60, "thickness_A": 24.8, "surface_cell": {"a": 5.85, "b": 5.85, "gamma": 115.9}}}, "values": {"surface_energy_J_per_m2": 0.96, "ionisation_energy_eV": 8.32, "electron_affinity_eV": 5.0, "ionisation_energy_hse06_eV": 9.06, "electron_affinity_hse06_eV": 4.58, "gap_at_face_eV": 2.93, "filled_surface_states_above_valence_top_eV": 0.39, "tensile_surface_stress_averaged_over_directions_N_per_m": 1.9, "outer_atoms_move_out_from_slab_middle_A": {"O": 0.04}}, "ground_state": {"method": "r²SCAN", "program": "dft", "energy_above_hull_meV_per_atom": 0, "magnetic_order": "none"}, "run_times": {"this_property": ["The learned potential PET-OMat, first guess at the structure, which DFT may not use (12 atoms): 8 s on 4 vCPUs (Intel Xeon).", "The learned potential PET-OMat, screening and relaxations of candidate slabs, 3 runs (at most 128 atoms): from 58 s (1 face) to 8.3 min (13 faces) on 16 vCPUs (AMD EPYC), summing to 10 min.", "r²SCAN relaxation in a fixed cell, 6 runs (9 k-points, cell with vacuum): from 30 s (36 atoms, 5 steps) to 67 s (60 atoms, 5 steps) on 16 vCPUs, summing to 5.1 min.", "r²SCAN single point, 7 runs: from 5 s (12 atoms, 80 k-points) to 27 s (36 atoms, 12 k-points, cell with vacuum) on 4 vCPUs (AMD EPYC), summing to 1.8 min.", "r²SCAN single point, 5 runs (cell with vacuum): from 23 s (36 atoms, 16 k-points) to 80 s (60 atoms, 16 k-points) on 16 vCPUs, summing to 3.4 min.", "r²SCAN single point with band energies, 3 runs (60 atoms, cell with vacuum): from 46 s (12 k-points, bands at 16 k-points) to 85 s (16 k-points, bands at 38 k-points) on 16 vCPUs (AMD EPYC), summing to 3.3 min.", "r²SCAN single point with band energies, 2 runs (12 atoms, bands at 1 k-point): 3 s (32 k-points) and 3 s (45 k-points) on 4 vCPUs (AMD EPYC).", "HSE06 single point, 4 runs: from 17 s (12 atoms, 32 k-points) to 3.3 min (36 atoms, 9 k-points, cell with vacuum) on 16 vCPUs, summing to 9.5 min.", "Together these used 8.6 vCPU-hours.", "These runs were for 3 cuts of its faces together."]}}